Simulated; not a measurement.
{"formula": "SrMgCo2F8", "space_group": "P2/m", "property": "altermagnetism and spin splitting", "method": {"name": "r²SCAN+U (U = 2.3 eV on Co)", "program": "dft", "known_error": "Its classing of a given order agreed with a second analysis for all 137 antiferromagnets in our tests, so it is as sure as the calculated order and structure."}, "notes": ["The remaining notes are on the crystal's structure and ground state.", "In our tests on five chlorides and bromides, the gap in r²SCAN with a U was up to 1.5 eV too narrow. We have tested no fluoride, whose gap may be several eV too narrow.", "r²SCAN+U can choose the wrong magnetic order, or give one to a crystal that really has none."], "structure": {"cell": {"a": 4.799, "b": 6.686, "c": 4.887, "beta": 92.13}, "sites": [["Sr", "1a", 0, 0, 0], ["Mg", "1b", 0, 0.5, 0], ["Co", "2l", 0.5, 0.2657, 0.5], ["F", "2m", 0.3681, 0, 0.7], ["F", "2n", 0.3136, 0.5, 0.714], ["F", "4o", 0.1864, 0.2878, 0.2207]], "relaxed_in": "r²SCAN+U (U = 2.3 eV on Co)", "starting_structure": "a calculated one from the Alexandria database"}, "values": {"is_altermagnet": false, "largest_spin_moment_within_a_sphere_μB": 2.63}, "ground_state": {"method": "r²SCAN+U", "program": "dft", "energy_above_hull_meV_per_atom": 79, "magnetic_order": "antiferromagnetic"}, "notes_on_the_results": {"notes": ["In the calculated order, spins are parallel out to 3.13 Å, and opposed in all of the Co–Co pairs at 3.55 Å and in all at 4.80 Å. The real crystal's pattern can be another.", "It isn't an altermagnet, since a translation takes one spin's atoms to the other's, which makes the two spins' bands the same at every k-point. None of the orders that were searched is one."]}}